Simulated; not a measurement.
{"formula": "Cs4Sb2O5", "space_group": "Cm", "property": "Bader charges", "method": {"name": "r²SCAN+rVV10, with Bader's analysis of the density", "program": "our DFT code", "known_error": "In our tests on over 100 crystals, our DFT code's and VASP's mean charges of an element differed by 0.01 e in the median, and by about 0.3 e at most, in perchlorates, where our DFT code's match a calculation with all the electrons."}, "notes": ["A Bader charge is not an oxidation state: in a salt it's usually smaller, and in an alloy it also counts how the atoms share the space.", "Our own script averages the atoms' charges, and gives any maximum of the density on a bond between two like atoms of a non-metal or metalloid to those atoms.", "The values leave out spin–orbit coupling.", "The remaining notes are on the crystal's structure and ground state.", "A real form can lie above another if it is made at high pressure or temperature. DFT can also misrank two forms, as r²SCAN puts rutile above anatase, and hcp Co above bcc.", "The gap in r²SCAN+rVV10 is typically 20 to 30% too narrow, by our tests."], "caution": "The crystal's structure or ground state is in some doubt; see the notes after the results.", "structure": {"cell": {"a": 10.508, "b": 6.895, "c": 8.115, "beta": 99.52}, "sites": [["Cs", "2a", 0, 0, 0], ["Cs", "2a", 0.0089, 0, 0.5127], ["Cs", "2a", 0.3316, 0, 0.3497], ["Cs", "2a", 0.6623, 0, 0.6506], ["Sb", "2a", 0.3585, 0, 0.8399], ["Sb", "2a", 0.6562, 0, 0.1825], ["O", "2a", 0.5419, 0, 0.9602], ["O", "4b", 0.0861, 0.2854, 0.287], ["O", "4b", 0.378, 0.2131, 0.6957]], "relaxed_in": "r²SCAN+rVV10", "starting_structure": "a calculated one from the Materials Project"}, "values": {"mean_charges_e": {"Cs": 0.83, "Sb": 1.68, "O": -1.34}, "mean_basin_volumes_Å3": {"Cs": 35.4, "Sb": 28.9, "O": 18.1}}, "ground_state": {"method": "r²SCAN+rVV10", "program": "our DFT code", "energy_above_hull_meV_per_atom": 11, "magnetic_order": "none"}, "notes_on_the_results": {"notes": ["The remaining notes are on the crystal's structure and ground state.", "The crystal lies 11 meV per atom above another structure of this formula, one built by analogy with a form of Rb₄Sb₂O₅, in space group Pnma."]}, "run_times": {"this_property": ["Our DFT code, r²SCAN+rVV10 single point with Bader charges (11 atoms, 144 k-points): 12 s on 16 vCPUs (AMD EPYC)."]}}